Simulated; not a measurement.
{"formula": "CaCrO4", "space_group": "Cmcm", "property": "spin–orbit splittings at the band edges", "method": {"name": "r²SCAN with spin–orbit coupling", "program": "dft", "known_error": "In our tests on 11 semiconductors with no atom heavier than tellurium, r²SCAN's split-off energies were typically 5% under the measured ones (in Carrier and Wei, arXiv:cond-mat/0403409), while its gaps are usually too narrow, and its spin splittings have had only one test against measurement (Sakano et al., arXiv:1205.3005)."}, "notes": ["The bands, and so the gap, were made self-consistent with spin–orbit coupling, with no atom moved.", "The crystal has an inversion, which with time reversal keeps every level twofold, so no band's spins are split.", "Coordinates of k are in the reciprocal axes of the conventional cell.", "The remaining notes are on the crystal's structure and ground state.", "In a chromate or an alkali metal's vanadate, the gap in r²SCAN can be too wide, as four were by 15 to 23% in our tests."], "structure": {"cell": {"a": 5.674, "b": 8.735, "c": 7.357}, "sites": [["Ca", "4a", 0, 0, 0], ["Cr", "4c", 0, 0.3657, 0.25], ["O", "8f", 0, 0.2611, 0.0689], ["O", "8g", 0.2416, 0.474, 0.25]], "relaxed_in": "r²SCAN", "starting_structure": "a guess, made by putting other elements into another crystal's structure, and relaxing or resizing it with learned potentials"}, "values": {"r²SCAN_gap_without_the_coupling_eV": 3.04, "r²SCAN_gap_with_the_coupling_eV": 3.04, "valence_top_at": "near k = (0, 0, 0.42)", "conduction_bottom_at": "Γ", "valence_spin_splitting_meV": 0, "valence_spin_splitting_coefficient_α_eV_Å": 0, "conduction_spin_splitting_meV": 0, "conduction_spin_splitting_coefficient_α_eV_Å": 0}, "ground_state": {"method": "r²SCAN", "program": "dft", "energy_above_hull_meV_per_atom": 41, "magnetic_order": "none"}, "notes_on_the_results": {"notes": ["Without the coupling, the conduction edge at Γ has three levels within 100 meV. With it, the second pair of levels there lies 72 meV higher than the first, and the third 100 meV higher. The closest fit to one threefold level has a split-off energy of 3.7 meV. That doesn't count as a value, since unrelated levels can fit so small an energy by chance.", "Without the coupling, the valence edge isn't a threefold level that lies clear of the other bands, so it gets no split-off energy.", "The remaining notes are on the crystal's structure and ground state.", "The crystal lies 41 meV per atom above another structure of this formula, a measured one (COD 1010939) in space group I4_1/amd."]}, "run_times": {"this_property": ["r²SCAN+SOC single point with band energies (12 atoms, 48 k-points, with a search for the band edges over many further k-points): 11 s on 16 vCPUs (AMD EPYC)."]}}